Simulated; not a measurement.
{"formula": "K3Ac(BO3)2", "space_group": "P-3m1", "property": "band gap", "method": {"name": "HSE06, without phonons or spin–orbit coupling, but for the values that name the coupling", "program": "dft", "known_error": "In our tests on crystals other than halides to which it gave 4 to 6 eV, HSE06 missed 14 measured band gaps by 0.4 eV on average, nearly always too narrow, and 28 edges of absorption by as much, either way."}, "notes": ["The change that spin–orbit coupling makes to the gap is from HSE06 made self-consistent with it."], "structure": {"cell": {"a": 5.698, "c": 7.009}, "sites": [["K", "1a", 0, 0, 0], ["K", "2d", "1/3", "2/3", 0.2043], ["Ac", "1b", 0, 0, 0.5], ["B", "2d", "1/3", "2/3", 0.7285], ["O", "6i", 0.1932, 0.8068, 0.7299]], "relaxed_in": "r²SCAN", "starting_structure": "a calculated one from the Alexandria database"}, "values": {"band_gap_eV": 4.38, "gap_type": "direct", "valence_top_at": "Γ", "conduction_bottom_at": "Γ", "least_direct_gap_eV": 4.38, "band_gap_with_spin_orbit_eV": 4.39, "least_direct_gap_with_spin_orbit_eV": 4.39}, "ground_state": {"method": "r²SCAN", "program": "dft", "energy_above_hull_meV_per_atom": 0, "band_gap_eV": 3.33, "band_gap_with_spin_orbit_eV": 3.34, "magnetic_order": "none"}, "run_times": {"this_property": ["HSE06 single point with band energies (12 atoms, 36 k-points, bands at 2 k-points): 16 s on 16 vCPUs (AMD EPYC).", "HSE06 single point (12 atoms, 18 k-points): 8 s on 16 vCPUs (AMD EPYC).", "HSE06+SOC single point (12 atoms, 18 k-points): 1.7 min on 16 vCPUs (AMD EPYC).", "Together these used 34 vCPU-minutes."]}}